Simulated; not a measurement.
{"formula": "Mg4SnSi", "space_group": "R-3m", "property": "dielectric response", "method": {"name": "r²SCAN perturbation theory, at 0 K", "program": "dft", "known_error": "In our tests against measurements, in r²SCAN, electronic permittivities of main-group and closed-shell compounds were typically 4% too high (65 crystals), and static ones from 20 to 40 were 16% off (20, mostly measured at room temperature)."}, "notes": ["The indices and the reflectance, at normal incidence, hold well below the gap and above the vibrations, and the polarisability is by Clausius and Mossotti's relation. A single permittivity is a mean over directions, and the single index and the reflectance follow from the mean electronic permittivity. The principal indices are listed lowest first, and the birefringence is their spread.", "Tensors have x along a and y in the plane of a and b, and a Born tensor is that of the atom at its site's listed position, with a row for each direction of the field. An element's sites are numbered in the structure's order.", "The listed frequencies are harmonic, at Γ and transverse, with each degenerate set given once. Stability away from Γ wasn't calculated.", "The remaining notes are on the crystal's structure and ground state.", "With spin–orbit coupling a gap in r²SCAN is usually too narrow, so it needn't be nearer the real one than the gap without."], "caution": "Some of these results are doubtful; see the notes after them.", "values": {"static_permittivity": 21.3, "electronic_permittivity": 14.0, "ionic_permittivity": 7.27, "refractive_index": 3.74, "principal_refractive_indices": [3.739, 3.739, 3.754], "birefringence": 0.014, "reflectance_below_the_gap": 0.335, "electronic_polarisability_Å3_per_formula_unit": 27.3, "static_permittivity_tensor": [[21.5, 0, 0], [0, 21.5, 0], [0, 0, 20.8]], "electronic_permittivity_tensor": [[14.0, 0, 0], [0, 14.0, 0], [0, 0, 14.1]], "born_charges_e": [{"site": "Mg1", "mean": 1.89, "tensor": [[1.9, 0, 0], [0, 1.9, 0], [0, 0, 1.89]]}, {"site": "Mg2", "mean": 1.76, "tensor": [[1.75, 0, 0], [0, 1.75, 0], [0, 0, 1.78]]}, {"site": "Sn", "mean": -3.5, "tensor": [[-3.45, 0, 0], [0, -3.45, 0], [0, 0, -3.61]]}, {"site": "Si", "mean": -3.81, "tensor": [[-3.85, 0, 0], [0, -3.85, 0], [0, 0, -3.73]]}], "infrared_active_frequencies_cm-1": [86, 167, 208, 226, 245, 282], "permittivity_that_each_adds": [0.09, 0.42, 0.61, 2.55, 2.38, 1.22], "other_optical_frequencies_cm-1": [212, 243, 244, 275], "highest_polar_longitudinal_frequency_cm-1": 321}, "structure": {"cell": {"a": 4.636, "c": 22.674}, "sites": [["Mg", "6c", 0, 0, 0.1283], ["Mg", "6c", 0, 0, 0.3788], ["Sn", "3a", 0, 0, 0], ["Si", "3b", 0, 0, 0.5]], "relaxed_in": "r²SCAN", "starting_structure": "a calculated one from the Materials Project"}, "ground_state": {"method": "r²SCAN", "program": "dft", "energy_above_hull_meV_per_atom": 20, "magnetic_order": "none"}, "notes_on_the_results": {"notes": ["The k-mesh may be coarse for the vibrations. It wasn't refined further, since a small error in their forces would change the static permittivity by under 4%.", "The least direct gap is only 0.98 eV in r²SCAN, whose gaps are usually too narrow, so the electronic permittivity and the figures that grow with it may be too large. In our tests r²SCAN's ε∞ was 7% above measurement in GaAs, but 29% in Cu₂O, whose band edge has d states.", "Of the 7.27 that the ions add to the mean permittivity, 2.55 comes from the vibration at 226 cm⁻¹ (kinetic energy 74% Mg and 22% Sn), 2.38 from that at 245 cm⁻¹ (58% Si and 41% Mg) and 1.22 from that at 282 cm⁻¹ (73% Si and 27% Mg). The lowest vibration that adds 0.1 or more is at 167 cm⁻¹ (44% Mg, 42% Sn and 14% Si), and adds 0.42. The polar vibrations' mean frequency, weighted by what each adds and taken over inverse squares, is 232 cm⁻¹. That leaves out those under 167 cm⁻¹, which together add only 0.09.", "The lowest optical vibration's kinetic energy is 45% Mg, 29% Sn and 26% Si, and the highest one's 73% Si and 27% Mg.", "Spin–orbit coupling more than halves the gap in r²SCAN, so these values, which leave it out, may be far off.", "With so narrow a gap the electronic permittivity can be far off.", "The structure's symmetry forbids piezoelectricity.", "The remaining notes are on the crystal's structure and ground state.", "In r²SCAN, a gap as narrow as this crystal's is often half the real one, or less."]}, "run_times": {"this_property": ["r²SCAN DFPT Γ-point phonons, permittivity and Born charges with their ground state (6 atoms, 196 k-points, 11×11×11 k-mesh for the density and further k-points of its own for the field's response): 95 s on 16 vCPUs (Intel Xeon)."]}}